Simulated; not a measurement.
{"formula": "Na2Se", "space_group": "Fm-3m", "property": "large polarons", "method": {"name": "r²SCAN+rVV10, by Fröhlich's model and Feynman's solution of it, from the band masses, the Born charges and the vibrations at Γ, with the response to a field in r²SCAN", "program": "dft", "known_error": "In our tests on six simple semiconductors and halides, the electrons' coupling lay within 20% of the value that follows from measurements in five (listed by Devreese, arXiv:cond-mat/0004497) and was half of it in CuCl (whose measured phonon we took from memory), and holes, edges of d or f bands and compounds of Pb, Bi or Po weren't tested."}, "notes": ["Spin–orbit coupling is left out. Where an edge is made of the levels of Se, other than s levels, it can change that carrier's mass severalfold, and the other values change with the mass.", "Masses are in electron masses, at the polar phonons' energy from each band edge, and α is the Fröhlich coupling. The model leaves out short-range forces, which can trap a carrier whatever its α.", "The remaining notes are on the crystal's structure and ground state.", "The gap in r²SCAN+rVV10 is typically 20 to 30% too narrow, by our tests."], "caution": "The crystal's structure or ground state is in some doubt; see the notes after the results.", "values": {"electron_frohlich_coupling": 1.41, "electron_polaron_binding_meV": 40, "electron_polaron_mass_m_e": 0.34, "hole_frohlich_coupling": 4.58, "hole_polaron_binding_meV": 137, "hole_polaron_mass_m_e": null, "mean_longitudinal_polar_phonon_meV": 28}, "structure": {"cell": {"a": 6.751}, "sites": [["Na", "8c", 0.25, 0.25, 0.25], ["Se", "4a", 0, 0, 0]], "relaxed_in": "r²SCAN+rVV10", "starting_structure": "a measured one from the Crystallography Open Database"}, "ground_state": {"method": "r²SCAN+rVV10", "program": "dft", "energy_above_hull_meV_per_atom": 0, "magnetic_order": "none"}, "notes_on_the_results": {"notes": ["ε∞ is 3.52 and ε₀ is 6.34, and 1/ε∞ − 1/ε₀, as a mean over directions, is 0.126. The longitudinal polar modes that screen most lie at about 28 meV.", "Electrons, at Γ: the conductivity mass is 0.26, and α uses ⟨√m⟩² = 0.26. Summed over the polar modes, α is 1.41, and with a mean phonon of 28 meV the length √(ħ/2mω) is 23.1 Å. The polaron is bound by 40.0 meV, and its mass is 0.34.", "Holes, at Γ: the conductivity mass is 2.3, and α uses ⟨√m⟩² = 2.7, over 3 bands. Summed over the polar modes, α is 4.58, and with a mean phonon of 28 meV the length √(ħ/2mω) is 7.1 Å. The polaron is bound by 137 meV, and its mass is 7.4. The bands' mixing, which is left out, would make the polaron heavier. By direction and band, the masses run from about 0.31 to 18 or more, so one mass stands for them only roughly. The band is no ellipsoid, and by a rough estimate its warping could change the polaron's mass by over a fifth. So the polaron's mass counts as no value.", "Each band within 0.12 eV of an edge is calculated out to 0.4 Å⁻¹ from it, and interpolated smoothly between the calculated directions. The conductivity mass is from the carriers' mean squared speed in those bands, by Boltzmann's weights. Their kT is set to two fifths of the phonons' energy, so that a parabolic band's current would be carried at that energy.", "For the coupling and the range of masses, a band is taken as a parabola in each direction, which understates α and the polaron's mass where it flattens further out. Where it doesn't reach the phonons' energy, the parabola is fitted where it comes nearest to that, and is rough. In the coupling, a split-off band counts by its Boltzmann factor at 300 K, or is left out if it's over 0.04 eV away and flat in some direction. A polaron's mass is the conductivity mass times the factor that Feynman's whole solution gives for the ellipsoid that best fits its band.", "The remaining notes are on the crystal's structure and ground state.", "Learned potentials relaxed some other structures of this formula and put them higher, and DFT didn't calculate them, so one may still be lower."]}, "run_times": {"this_property": ["r²SCAN+rVV10 finite-difference Γ-point phonons with their ground state (3 atoms, 6×6×6 k-mesh): 13 s on 4 vCPUs (AMD EPYC).", "r²SCAN DFPT permittivity and Born charges with their ground state (3 atoms, 6×6×6 k-mesh, further k-points of its own for the field's response): 9 s on 4 vCPUs (AMD EPYC).", "r²SCAN+rVV10 single point with band energies (3 atoms, 5×5×5 k-mesh, bands at 49 k-points): 5 s on 4 vCPUs (AMD EPYC).", "Together these used 1.8 vCPU-minutes."]}}